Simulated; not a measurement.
{"formula": "Ca4Al6WO16", "space_group": "I-43m", "property": "the elastic constants, and the bulk, shear and Young's moduli, in a hybrid", "method": {"name": "small strains in a hybrid, starting from the crystal as relaxed in r²SCANh", "program": "dft", "run_in": "r²SCANh", "as_run": ["The DFT code strained the relaxed crystal in r²SCANh. Its stresses are corrected for a coarse k-mesh by runs of r²SCAN."], "in_general": "The crystal is strained slightly along each independent direction, in the hybrid that relaxed it and its own magnetic order. Each cell's atoms are relaxed on a coarse k-mesh, and r²SCAN's change of stress on a fine one corrects for that, except in a magnetic or correlated insulator, or where a strain nearly closes r²SCAN's gap. The moduli are Hill's means at 0 K. The DFT code relaxes the crystal and each strained cell's atoms, and gives the stresses. Our own scripts combine them and fit the constants."}, "notes": ["The DFT code strained the relaxed crystal in r²SCANh. Its stresses are corrected for a coarse k-mesh by runs of r²SCAN."], "structure": {"cell": {"a": 9.348}, "sites": [["Ca", "8c", 0.2496, 0.2496, 0.2496], ["Al", "12d", 0.25, 0.5, 0], ["W", "2a", 0, 0, 0], ["O", "8c", 0.1092, 0.1092, 0.1092], ["O", "24g", 0.1545, 0.1545, 0.541]], "relaxed_in": "r²SCANh", "starting_structure": "a calculated one from the Materials Project"}, "values": {"bulk_modulus_in_GPa": 90, "shear_modulus_in_GPa": 38, "Young's_modulus_in_GPa": 99}, "notes_on_the_results": {"notes": ["Elastic constants in GPa (atoms relaxed under strains of about 1%): C₁₁ = 117, C₁₂ = 77.2, C₄₄ = 57.9.", "A polycrystal, by Hill's mean: bulk modulus 90.4 GPa, shear modulus 37.7 GPa, Young's modulus 99.2 GPa, Poisson's ratio 0.32.", "Held at r²SCANh's lattice and not its own, and with its atoms relaxed, r²SCAN gives a bulk modulus of 90.0 GPa and a shear modulus of 36.5 GPa."]}, "run_times": {"this_calculation": ["r²SCAN relaxation in a fixed cell for the elastic constants, 3 runs (27 atoms, 4×4×4 k-mesh): from 17 s to 48 s (both of those: 5 steps) on 16 vCPUs (AMD EPYC), summing to 97 s.", "r²SCANh relaxation in a fixed cell for the elastic constants, 2 runs (27 atoms, 2×2×2 k-mesh): 34 s (5 steps) and 62 s (4 steps) on 16 vCPUs (AMD EPYC).", "r²SCAN single point for the elastic constants, 4 runs (27 atoms): from 9 s (2×2×2 k-mesh) to 28 s (4×4×4 k-mesh) on 4 vCPUs (AMD EPYC), summing to 73 s.", "Together these used 56 vCPU-minutes."]}}